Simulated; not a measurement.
{"formula": "YBi(PO4)2", "space_group": "I-4m2", "property": "dielectric response", "method": {"name": "r²SCAN perturbation theory, at 0 K", "program": "dft", "known_error": "In our tests of r²SCAN on salts of Pb or Bi, without spin–orbit coupling, the static permittivity was typically 17% from the measured one and up to 68% (12 crystals), and no electronic permittivity under 10 was compared with a measurement."}, "notes": ["The indices and the reflectance, at normal incidence, hold well below the gap and above the vibrations, and the polarisability is by Clausius and Mossotti's relation. A single permittivity is a mean over directions, and the single index and the reflectance follow from the mean electronic permittivity. The principal indices are listed lowest first, and the birefringence is their spread.", "Tensors have x along a and y in the plane of a and b, and a Born tensor is that of the atom at its site's listed position, with a row for each direction of the field. An element's sites are numbered in the structure's order.", "The listed frequencies are harmonic, at Γ and transverse, with each degenerate set given once. Stability away from Γ wasn't calculated.", "The static permittivity is for a cell that keeps its shape, so it leaves out any part from a piezoelectric strain.", "The remaining notes are on the crystal's structure and ground state.", "With spin–orbit coupling a gap in r²SCAN is usually too narrow, so it needn't be nearer the real one than the gap without."], "values": {"static_permittivity": 14.4, "electronic_permittivity": 3.51, "ionic_permittivity": 10.9, "refractive_index": 1.87, "principal_refractive_indices": [1.835, 1.835, 1.952], "birefringence": 0.117, "reflectance_below_the_gap": 0.093, "electronic_polarisability_Å3_per_formula_unit": 16.4, "static_permittivity_tensor": [[13.4, 0, 0], [0, 13.4, 0], [0, 0, 16.6]], "electronic_permittivity_tensor": [[3.37, 0, 0], [0, 3.37, 0], [0, 0, 3.81]], "born_charges_e": [{"site": "Y", "mean": 3.98, "tensor": [[3.93, 0, 0], [0, 3.93, 0], [0, 0, 4.09]]}, {"site": "Bi", "mean": 4.97, "tensor": [[4.66, 0, 0], [0, 4.66, 0], [0, 0, 5.6]]}, {"site": "P1", "mean": 4.07, "tensor": [[3.69, 0, 0], [0, 3.69, 0], [0, 0, 4.82]]}, {"site": "P2", "mean": 3.65, "tensor": [[2.98, 0, 0], [0, 2.98, 0], [0, 0, 4.99]]}, {"site": "O1", "mean": -2.14, "tensor": [[-3.18, 0, -0.88], [0, -1.01, 0], [-0.6, 0, -2.24]]}, {"site": "O2", "mean": -2.03, "tensor": [[-2.5, 0, -0.21], [0, -0.94, 0], [-0.5, 0, -2.63]]}], "infrared_active_frequencies_cm-1": [119, 123, 143, 199, 233, 268, 279, 298, 506, 555, 594, 631, 961, 981, 1010, 1055], "permittivity_that_each_adds": [1.24, 1.26, 2.54, 1.87, 1.91, 0.12, 0.65, 0.16, 0.12, 0.01, 0.13, 0.03, 0.5, 0.08, 0.18, 0.12], "other_optical_frequencies_cm-1": [100, 211, 316, 396, 477, 535, 959, 979], "highest_polar_longitudinal_frequency_cm-1": 1167}, "structure": {"cell": {"a": 7.015, "c": 6.11}, "sites": [["Y", "2a", 0, 0, 0], ["Bi", "2c", 0, 0.5, 0.25], ["P", "2b", 0, 0, 0.5], ["P", "2d", 0, 0.5, 0.75], ["O", "8i", 0.1696, 0, 0.6606], ["O", "8i", 0.3247, 0, 0.0966]], "relaxed_in": "r²SCAN", "starting_structure": "a calculated one, made by putting other elements into a structure from the Materials Project or the Crystallography Open Database and relaxing it with the learned potential PET-OMat"}, "ground_state": {"method": "r²SCAN", "program": "dft", "energy_above_hull_meV_per_atom": 22, "magnetic_order": "none"}, "notes_on_the_results": {"notes": ["Of the 10.9 that the ions add to the mean permittivity, 2.54 comes from the vibration at 143 cm⁻¹ (kinetic energy 74% O and 15% P), 1.91 from that at 233 cm⁻¹ (63% O, 17% Y and 16% P) and 1.87 from that at 199 cm⁻¹ (60% Y and 33% O). The lowest vibration that adds 0.1 or more is at 119 cm⁻¹ (51% Bi, 31% Y and 13% O), and adds 1.24. The polar vibrations' mean frequency, weighted by what each adds and taken over inverse squares, is 167 cm⁻¹.", "The lowest optical vibration's kinetic energy is 100% O, and the highest one's 58% O and 42% P.", "The remaining notes are on the crystal's structure and ground state.", "Without spin–orbit coupling, a wide gap in r²SCAN of an oxide of Bi is typically within about 10% of the measured edge of absorption."]}, "run_times": {"this_property": ["r²SCAN DFPT Γ-point phonons, permittivity and Born charges with their ground state (12 atoms, 4×4×4 k-mesh, further k-points of its own for the field's response): 21 s on 16 vCPUs (AMD EPYC)."]}}